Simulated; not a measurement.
{"step": "CH3NH* → CH2NH* + H*", "face": "CoSi₂(111)", "about": "Part of a network of reactions for the thermal atomic layer deposition of CoSi2 on itself. The slab was cut from the crystal at rev-vdW-DF2's lattice (a = 5.349 Å), and is 10.7 Å thick, with its lowest 50% of atoms held and Si outermost. In rev-vdW-DF2 it had the lowest surface energy of 18 endings of 9 low-index faces that aren't polar, each in its smallest cell, at chemical potentials midway between those of the film's equilibria with its two neighbouring solids. In rev-vdW-DF2's tests of this slab with Cl, CO and an adatom, a finer k-mesh than the energies' moved an energy of adsorption by up to 0.02 eV (1.6%), a wider cell (where the site was the same) by 0.01 eV (1.2%), and more held layers by 0.09 eV (7.5%), where the percentages are of those energies' mean size.", "method": "Plane-wave PAW DFT in our DFT code. rev-vdW-DF2 made the structures and vibrations, from starts that learned potentials proposed, and r²SCAN+rVV10, optB88-vdW and RPBE are single points on those structures. optB88-vdW is close kin to rev-vdW-DF2, so their agreement shows little, and RPBE has no dispersion, so it binds large fragments too weakly. A star marks what is adsorbed. Each fragment is alone in its cell on a clean face, where a film that grows is crowded and rough. Energies are electronic, with no zero-point energy unless they say so. The slab is Co36Si72, with its lowest 54 atoms held, in a cell of 1.12 nm² by 27.5 Å, with a dipole correction. Its k-mesh is 2×2 shifted for structures and 3×3 shifted for energies, which are extrapolated from a Gaussian smearing of 0.2 eV. Each energy had a search for lower electronic states. rev-vdW-DF2's also tested for a magnet, and the other methods have spin only where it found one. Wavenumbers are with the slab held still, so by the reduced mass the stretch of a bond to one of its atoms is too low, by up to about half where that atom is much the lighter. Reactants and products are each at their lowest found, and apart, from runs that aren't among those timed here. Atoms count as bonded within 1.22 times the sum of their covalent radii plus 0.1 Å, and hollows of different stacking aren't told apart.", "search": "The learned potential PET-MAD began 18 scans and 40 guesses with the bonds half made, and refined the lowest, which it also tried at 24 other places. Another learned potential climbed from 32 copies of the lowest tops. DFT tried 3 of the lowest paths, and a lower one may exist. Moves between sites and conformers are taken to be faster than the step. One calculator jumped between all these structures, which is the likely cause of any warning on its trajectory's energy.", "known_errors": ["Against 15 barriers of small molecules on Ru, Rh, Ir and NiAl, derived from measurements (three are those of functionals that match molecular beams, one of them RPBE), the mean absolute error was 0.41 eV (46% of the mean size) in rev-vdW-DF2, 0.50 (55%) in r²SCAN+rVV10, 0.35 (39%) in optB88-vdW and 0.16 (18%) in RPBE. On average rev-vdW-DF2 put the 7 from the gas 0.56 eV (77%) too low, the 5 splittings on the surface 0.29 eV (31%) too low and the 3 recombinations 0.28 eV (22%) too high. In rev-vdW-DF2, 29 differences between them of over 0.2 eV (0.87 on average) were 58% off, and 86% had the right sign. So rev-vdW-DF2 missed our pass mark (0.2 eV and 25%, with differences under 50% off and 85% right in sign). RPBE met it. Trends between faces are barely tested. No measured case had a halogen, a precursor or a large ligand, or was on Mo or a silicide.", "A random 162 steps were searched again on PET-MAD alone, about three times as hard and from another seed. In rev-vdW-DF2 its top was over 0.1 eV lower (about 14% of a typical barrier) in 24, and that much higher in 11. Only 10 of the lower ones were converged saddles that lead to the products, and those were at most 0.5 eV lower.", "As a test of the program alone, VASP made r²SCAN+rVV10 single points on the same structures for 1099 steps of smaller fragments without spin. Its barriers differed from our DFT code's by a mean 0.004 eV (0.6% of their mean size), and by at most 0.03."], "outcome": "The top is a saddle that was converged on DFT's forces, with a negative curvature along its mode. DFT relaxations from its two sides gave the structures before and after it. Those could stop at 0.05 eV/Å, so either may be a shelf and no true minimum.", "top_above_the_reactants_eV": {"rev-vdW-DF2": 1.41, "r²SCAN+rVV10": 1.54, "optB88-vdW": 1.39, "RPBE": 1.42, "range": "0.15 eV, 10% of their mean size (0.15 eV without RPBE)"}, "reaction_energy_eV": {"rev-vdW-DF2": 0.44, "r²SCAN+rVV10": 0.39, "optB88-vdW": 0.48, "RPBE": 0.55, "range": "0.16 eV, 34% of their mean size (0.09 eV without RPBE)", "signs": "agree"}, "rates": {"about": "By transition-state theory, at kT/h over the highest in free energy of the top and the two sides, with no tunnelling, diffusion or count of equivalent paths. Where two fragments meet, a constant is per site, and is to be multiplied by both coverages. The adsorbate's atoms vibrate harmonically on a rigid slab, with imaginary modes and those under 50 cm⁻¹ raised to that, which understates the entropy of what is loosely bound.", "°C": [200, 300, 400], "forward": {"rev-vdW-DF2_zero_point_change_to_the_top_eV": -0.18, "rev-vdW-DF2_prefactor_over_the_top_at_300_°C_per_s": "7.7e+12", "log10_rate_constant_per_s": {"rev-vdW-DF2": [-0.2, 2.1, 3.8], "r²SCAN+rVV10": [-1.7, 0.9, 2.8], "optB88-vdW": [0.0, 2.3, 4.0], "RPBE": [-0.3, 2.0, 3.7], "range": [1.7, 1.4, 1.2], "range_without_RPBE": [1.7, 1.4, 1.2]}}, "backward": {"rev-vdW-DF2_zero_point_change_to_the_top_eV": -0.04, "rev-vdW-DF2_prefactor_over_the_top_at_300_°C_per_s": "2.6e+13", "log10_rate_constant_per_s": {"rev-vdW-DF2": [3.5, 5.3, 6.5], "r²SCAN+rVV10": [1.4, 3.6, 5.1], "optB88-vdW": [4.1, 5.8, 7.0], "RPBE": [4.5, 6.1, 7.2], "range": [3.1, 2.5, 2.1], "range_without_RPBE": [2.7, 2.2, 1.9]}}}, "in_rev-vdW-DF2": {"apart": {"CH3NH*": "N to 1 Co and 1 Si", "CH2NH*": "C to 1 Si; N to 1 Co and 1 Si", "H*": "H to 1 Co and 1 Si"}, "along_the_path": {"before": {"eV_against_the_top_on_the_structures_mesh": -1.39, "parting_C1–H3_Å": 1.1, "bonded": "N to 1 Co and 1 Si"}, "top": {"eV_against_the_top_on_the_structures_mesh": 0.0, "parting_C1–H3_Å": 1.8, "bonded": "H to 1 Si; N to 1 Si"}, "after": {"eV_against_the_top_on_the_structures_mesh": -0.16, "parting_C1–H3_Å": 3.47, "bonded": "H to 1 Si; N to 1 Si"}}, "at_the_top": {"bonds_to_the_slab_Å": {"H3–Si(s)": [1.61], "N5–Si(s)": [1.84]}, "own_bonds_Å": {"C1–H2": 1.09, "C1–H4": 1.09, "C1–N5": 1.33, "N5–H6": 1.03}, "bader_charge_e": -0.81, "bader_charges_e": {"C1": 0.53, "H2": 0.07, "H3": -0.47, "H4": 0.08, "N5": -1.41, "H6": 0.39}, "work_function_eV": {"clean": 5.15, "with_it": 4.38}, "largest_move_of_a_slab_atom_Å": 0.18, "wavenumbers_cm-1": "494i 110 181 261 337 450 539 688 837 954 1070 1276 1360 1430 1505 3023 3137 3370", "structure_Å": "C1 0.00 0.00 2.38; H2 0.53 0.14 3.33; H3 1.03 1.22 1.54; H4 -0.86 0.63 2.16; N5 0.13 -1.14 1.72; H6 0.88 -1.76 2.05; Si(s) 1.39 1.67 0.05; Si(s) -0.47 -1.54 0.02"}}, "run_times": ["a search for a fragment's poses with the learned potential PET-MAD (114 atoms): 260 s on 16 vCPUs (AMD EPYC).", "a search for a step's saddles with the learned potential PET-MAD (114 atoms): 1,587 s on 16 vCPUs (AMD EPYC).", "rev-vdW-DF2 search for a saddle and its ends in our DFT code, with the learned potential PET-MAD choosing the steps (114 atoms): 1,072 s on 16 vCPUs (AMD EPYC).", "rev-vdW-DF2 relaxation of a slab in our DFT code (108 atoms): 32 s on 16 vCPUs (AMD EPYC).", "rev-vdW-DF2 single point on a slab in our DFT code, with a search for lower electronic states, 3 runs (108 to 114 atoms): 19 to 333 s each on 16 vCPUs (AMD EPYC).", "r²SCAN+rVV10 single point on a slab in our DFT code, with a search for lower electronic states, 2 runs (108 to 114 atoms): 115 to 263 s each on 16 vCPUs (AMD EPYC).", "optB88-vdW single point on a slab in our DFT code, with a search for lower electronic states, 2 runs (108 to 114 atoms): 45 to 79 s each on 16 vCPUs (AMD EPYC).", "RPBE single point on a slab in our DFT code, with a search for lower electronic states, 2 runs (108 to 114 atoms): 34 to 54 s each on 16 vCPUs (AMD EPYC).", "searches for saddles and their ends with a learned potential, and not DFT (114 atoms): 26 s on one shared H100.", "rev-vdW-DF2 force constants of an adsorbate by finite differences in our DFT code (114 atoms): 784 s on 16 vCPUs (AMD EPYC)."]}